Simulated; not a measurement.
{"formula": "SrAgGe2O6", "space_group": "C2/c", "property": "magnetic ordering temperature, exchange couplings and magnons", "method": {"name": "r²SCAN fit to collinear orders' energies, with a classical Monte Carlo", "program": "The DFT code and UppASD 6.0.2", "known_error": "Our tests had too few crystals with such spins to give its error."}, "notes": ["The couplings are from the energies of collinear orders, with the relaxed crystal held. 16 runs were made, in cells of up to 40 atoms. The k-meshes have 32 to 75 points.", "The magnons are from linear spin-wave theory without anisotropy.", "The Curie–Weiss temperature is much rougher than an ordering temperature, and can have the wrong sign where couplings compete.", "A coupling's neighbours are the number of such pairs that an atom of its first site has, on average.", "With the same couplings, quantum spins S would have mean-field and Curie–Weiss temperatures (S + 1)/S times as large as these classical ones.", "The remaining notes are on the crystal's structure and ground state.", "r²SCAN can choose the wrong magnetic order, or give one to a crystal that really has none."], "caution": "The crystal's structure or ground state is in some doubt; see the notes after the results.", "values": {"neel_temperature_K": 16, "mean_field_temperature_K": 26, "curie_weiss_temperature_K": -21, "model_keeps_the_order": true, "magnon_bandwidth_meV": 15, "fastest_magnon_speed_km_per_s": 6.0, "slowest_magnon_speed_km_per_s": 4.5, "mean_spins_with_what_they_induce_μB": {"Ag": 1.0}, "chief_couplings": [{"pair": "Ag–Ag", "distance_Å": 5.29, "neighbours": 2, "spins": "parallel", "J_meV": 0.43}, {"pair": "Ag–Ag", "distance_Å": 5.44, "neighbours": 2, "spins": "opposed", "J_meV": -2.16}, {"pair": "Ag–Ag", "distance_Å": 6.28, "neighbours": 2, "spins": "opposed", "J_meV": -0.07}, {"pair": "Ag–Ag", "distance_Å": 7.11, "neighbours": 2, "spins": "parallel", "J_meV": -0.11}, {"pair": "Ag–Ag", "distance_Å": 7.52, "neighbours": 4, "spins": "opposed", "J_meV": -0.38}]}, "structure": {"cell": {"a": 11.08, "b": 10.183, "c": 5.785, "beta": 110.58}, "sites": [["Ag", "4e", 0, 0.2261, 0.25], ["Sr", "4e", 0, 0.6108, 0.25], ["Ge", "8f", 0.2085, 0.0815, 0.6715], ["O", "8f", 0.1245, 0.2293, 0.6195], ["O", "8f", 0.1256, 0.4113, 0.1928], ["O", "8f", 0.1499, 0.0164, 0.3655]], "relaxed_in": "r²SCAN", "starting_structure": "a calculated one from the Alexandria database"}, "ground_state": {"method": "r²SCAN", "program": "dft", "energy_above_hull_meV_per_atom": 94, "magnetic_order": "antiferromagnetic"}, "notes_on_the_results": {"notes": ["They are fitted to E = −Σ J e·e over pairs of unit vectors, so a positive J favours parallel spins. There are 7 couplings, out to 8.2 Å, which take in those of longer bonds. Of the couplings, 2 are too small to tell from none, and taken as none. The fit misses the energies by 0.05 meV per spin, where those energies span 6.0 meV per spin. Divalent silver is like divalent copper, for which KCuF₃ came out over four times too warm, and it has hardly been tested here.", "All of one atom's couplings add up to: Ag +6.60 meV. In such a sum each counts as positive where it favours this order. In the model, parallel spins lie 6.0 meV per spin above this order, with the structure held.", "In the model this order is stable against every small turn, so no spiral, canting or other order lies lower.", "The remaining notes are on the crystal's structure and ground state.", "Without a U, the gap in r²SCAN of a compound with moments on an open d shell can be several times too narrow."]}, "run_times": {"this_property": ["r²SCAN single point, 16 runs (spin-polarised): from 14 s (40 atoms, 45 k-points) to 58 s (40 atoms, 36 k-points) on 16 vCPUs, summing to 8.9 min.", "UppASD, classical Heisenberg Monte Carlo temperature scan with the model's ground state and spin waves (4 spins and 24 couplings per cell, supercells of some thousands of spins): 15 s on 16 vCPUs (Intel Xeon).", "Together these used 2.4 vCPU-hours."]}}